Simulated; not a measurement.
{"formula": "HfVGe", "space_group": "P4/nmm", "property": "vacancy", "of": {"defect": "Ge vacancy", "charge": 0}, "method": {"name": "r²SCAN supercell, relaxed in a fixed cell", "program": "dft", "known_error": "In 25 pure metals the vacancy's energy was 0.3 eV from the measured one on average and up to 1.1 eV off; no alloy or metallic compound was checked, and of magnetic compounds only two oxides, whose O vacancies were 0.3 and 0.9 eV too high."}, "notes": ["It is in an antiferromagnetic supercell of 96 atoms that repeats every 10.4 Å.", "In the compound the chemical potential of Ge is at most its element's, and wherever it is lower, the vacancy costs less by as much.", "The values leave out spin–orbit coupling."], "caution": "The crystal's structure or ground state is in some doubt; see the notes after the results.", "structure": {"origin_choice": 2, "cell": {"a": 3.691, "c": 7.26}, "sites": [["Hf", "2c", 0.25, 0.25, 0.3622], ["V", "2a", 0.75, 0.25, 0], ["Ge", "2c", 0.25, 0.25, 0.7496]], "relaxed_in": "r²SCAN", "starting_structure": "a calculated one from the Open Quantum Materials Database"}, "values": {"formation_energy_with_its_atom_put_in_its_element_eV": 4.26, "the_same_with_no_atom_moved_eV": 4.31, "element_as": "Ge (space group Fd-3m)", "change_of_net_moment_muB": 0.0}, "ground_state": {"method": "r²SCAN", "program": "dft", "energy_above_hull_meV_per_atom": 0, "magnetic_order": "antiferromagnetic", "kind_of_order_is_decided_in_this_method": false}, "notes_on_the_results": {"notes": ["Relaxing moves the nearest atoms: 4 V by 0.02 Å inwards; 5 Hf by 0.03 Å inwards on average.", "A learned potential (PET-OMat) gave DFT its first guess, and found no other low minimum by pushing the atoms around this vacancy.", "The remaining notes are on the crystal's structure and ground state.", "The magnetic order is undecided, since the lowest states are too close to rank with confidence. Only some starts reach its moments, and DFT often gives such a metal moments that the real one lacks, so this one's may not be real."]}, "run_times": {"this_property": ["The learned potential PET-OMat, relaxations of a supercell with a vacancy (95 atoms, 1 defect position): 41 s on 16 vCPUs (AMD EPYC).", "r²SCAN relaxation in a fixed cell, 2 runs (18 k-points, spin-polarised): 5.8 min (96 atoms, 3 steps) and 7.3 min (95 atoms, 4 steps) on 16 vCPUs (AMD EPYC).", "r²SCAN single point, 3 runs (spin-polarised): from 37 s (12 atoms, 768 k-points) to 15 min (95 atoms, 96 k-points) on 16 vCPUs (AMD EPYC), summing to 21 min.", "r²SCAN single point (12 atoms, 144 k-points, spin-polarised): 43 s on 4 vCPUs (AMD EPYC).", "Together these used 9.3 vCPU-hours.", "Its runs, timed or not, include those on the perfect crystal, but not any shared ones behind its element's energy."]}}